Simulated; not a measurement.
{"formula": "MgMoN2", "space_group": "P6_3/mmc", "property": "point defect", "of": {"defect": "C on N's site"}, "method": {"name": "HSE06 supercell at one k-point, with the atoms held where r²SCAN left them after a search in PBEsol, and corrected for its size", "program": "VASP 6.6.1, with our DFT code for the band gap and the permittivities, and pydefect 0.10.1 for the correction", "known_error": "Only two deep acceptors' levels were checked, which were 0.06 and 0.13 eV deeper than measured."}, "notes": ["Charges from +1 to −1 were calculated, in a supercell of 96 atoms whose images lie 10.1 Å apart. There, at one mean-value k-point, away from Γ, VASP relaxed six defect structures with PBEsol, and then, with r²SCAN, the best at each charge that the defect held. A relaxation stops, often at its first step in the second functional, once it is predicted to gain under 4 meV more in the first or 8 meV in the second, and that gain is counted. One that runs out of steps may have up to 50 meV left. The size correction (after Kumagai and Oba) uses a static permittivity of 11.0 to 17.3 by axis.", "Only the nearest neighbours are listed, so longer bonds may be left out.", "A shallow level's depth isn't the hybrid's own, since the model takes its mass and permittivity from the study in r²SCAN."], "caution": "Some of these results are doubtful; see the notes after them.", "structure": {"cell": {"a": 2.909, "c": 10.527}, "sites": [["Mg", "2a", 0, 0, 0], ["Mo", "2c", "1/3", "2/3", 0.25], ["N", "4f", "1/3", "2/3", 0.6275]], "relaxed_in": "r²SCAN", "starting_structure": "a measured one from the Crystallography Open Database"}, "values": {"host_band_gap_eV": 1.24, "stable_charges": [0, -1], "transition_levels": [{"charges": "0/-1", "above_valence_band_eV": 0.03, "below_conduction_band_eV": 1.22, "kind": "shallow acceptor"}]}, "ground_state": {"method": "r²SCAN", "program": "our DFT code", "energy_above_hull_meV_per_atom": 0, "magnetic_order": "none"}, "notes_on_the_results": {"notes": ["VASP then ran HSE06 on two of the defect's structures and on the perfect cell, with the atoms held. Those are the states that were stable in r²SCAN or might become so, and the hybrid hasn't tested any other charge. The valence-band top is the perfect cell's highest level, moved by r²SCAN's step from its k-point to the true top, and the gap of 1.2 eV is HSE06's by our DFT code.", "As the Fermi level rises through the gap, the defect's charge goes from 0 to −1. (0/−1) is shallow: no deeper state of its hole was found, and a hydrogen-like model with a calculated band mass of 0.43 free-electron masses binds it by roughly 0.026 eV. No positive state was found to be stable in the gap.", "Counting from the valence-band top, the study from r²SCAN's energies, in the same gap, has (0/−1) shallow, about 0.026 eV from the valence-band top by a hydrogen-like model.", "At a charge of −1, it has 3 Mo at 2.11 Å, 3 Mg at 2.15 Å and 1 N at 2.58 Å, where N had 3 Mo at 2.12 Å, 3 Mg at 2.15 Å and 1 N at 2.58 Å.", "In HSE06 some of the charge is in a band at a charge of 0, so that state is left out.", "These further numbers aren't settled. A state at a charge of 0 isn't counted, since some of the charge is in a band. If it is counted, then by HSE06's own states, at 0 and −1, (0/−1) lies 0.03 eV inside the valence band. The energy of so spread a hole depends on the cell. At its one k-point, the perfect crystal's highest filled level lies 0.52 eV below the valence-band top, and the hole gains up to 0.14 eV by exchange with itself.", "The remaining notes are on the crystal's structure and ground state.", "At its size, the gap in r²SCAN is typically 20 to 40% too narrow, by our tests, and can be under half the real one."]}, "run_times": {"this_property": ["Our DFT code, r²SCAN single point (8 atoms, 192 k-points): 4 s on 4 vCPUs (AMD EPYC).", "Our DFT code, HSE06 single point with band energies (8 atoms, 243 k-points, bands at 1 k-point): 13 s on 16 vCPUs (AMD EPYC).", "Our DFT code, HSE06 single point (8 atoms, 243 k-points): 11 s on 16 vCPUs (AMD EPYC).", "Our DFT code, r²SCAN single point with band energies (8 atoms, 300 k-points, bands at 4 k-points): 5 s on 4 vCPUs (AMD EPYC).", "Our DFT code, r²SCAN DFPT Γ-point phonons, permittivity and Born charges with their ground state (8 atoms, 243 k-points, 243-point k-mesh for the density and further k-points of its own for the field's response): 12 s on 16 vCPUs (AMD EPYC).", "pydefect, finite-size charge corrections, 6 runs: 2 to 3 s each on 4 vCPUs, summing to 15 s.", "Its runs, timed or not, include those on the perfect crystal, and the semilocal search for the defect's structures."]}}